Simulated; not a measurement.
{"formula": "MnAl", "space_group": "P4/mmm", "property": "lattice thermal conductivity", "of": {"temperature_K": 300}, "method": {"name": "the phonons' Boltzmann equation with three-phonon, four-phonon and isotope scattering but none by electrons or spins, and wave-like tunnelling between branches, on forces from r²SCAN", "program": "The DFT code, phono3py 4.13 and FourPhonon 1.3, with our own scripts for the force constants", "known_error": "In our test on six metals, against the lattice's part in published calculations that have the electrons' scattering, three came within 15% and three were about 2 to 4 times too high, and four carbides and nitrides that we checked for their high values were 4 to 9 times too high."}, "notes": ["The conductivity is a mean over directions, for the perfect lattice as it is at 0 K, whether or not that survives to this temperature.", "The force constants were fitted to the forces in 78 randomly displaced supercells, without the long-range forces of Born charges, which need a gap.", "The forces are those of its antiferromagnetic order at 0 K. Heat that the spins carry is left out, and so is their scattering of phonons.", "In r²SCAN the crystal has no gap, or one of under 0.1 eV. Heat that electrons carry, which is most of a good metal's, is left out, and so is their scattering of phonons. In our test, InAs, InSb and black phosphorus, whose calculated gaps are under 0.1 eV, came within 13% of their measured conductivities. Cu, TiC and θ-TaN came within 15% of the lattice's part in published calculations that have that scattering, but W was 4 times as high. Al was about 2 to 3.5 times as high as published even without it.", "The strongest bonds set the cubic forces' share, which says little of a loosely held atom.", "The carriers' medians are weighted by the heat that each mode carries, and that of the free path needn't be the product of the other two. These medians follow whichever modes still carry the heat, so more scattering can raise them.", "Branches are counted from the lowest at each wavevector.", "The phonons' mesh has 10,051 wavevectors, and a listed mode's share of the heat is that of all its equivalent wavevectors together. The modes nearest Γ also stand for the longer waves that the mesh misses, so their shares, and those of the lowest frequencies, depend on the mesh.", "The grains' walls are taken to scatter every phonon.", "The heat capacity and the diffusivity too are the vibrations' alone.", "The supercells' electrons are smeared by 0.2 eV, which weakens any anomaly that comes from the Fermi surface.", "Wavevectors q are in the reciprocal axes of the conventional cell.", "The remaining notes are on the crystal's structure and ground state.", "r²SCAN can give a metal moments that are too large, or that the real one lacks, and can choose the wrong order.", "r²SCAN's large moments on Mn made several metals' volumes over 5% too large in our tests."], "values": {"conductivity_W_per_m_K": 28, "conductivity_by_axis_W_per_m_K": {"a": 28, "b": 28, "c": 26}, "isotopically_pure_conductivity_W_per_m_K": 28, "conductivity_in_100_nm_grains_W_per_m_K": 20, "lattice_thermal_diffusivity_mm2_per_s": 10, "isochoric_heat_capacity_MJ_per_m3_K": 2.66, "heat_carriers": {"median_free_path_nm": 23, "median_speed_km_per_s": 3.3, "median_lifetime_ps": 6.9, "percent_of_heat_capacity_that_carries_half_the_heat": 7.5}, "frequency_below_which_heat_is_carried_cm-1": {"50%": 151, "90%": 266}, "percent_of_heat_by_frequency_cm-1": {"0 to 50": 10, "50 to 100": 19, "100 to 150": 21, "150 to 200": 28, "200 to 250": 9, "250 to 300": 10, "over 300": 3}, "percent_of_heat_by_branch": {"1": 33, "2": 26, "3": 28, "4": 8, "5": 4, "6": 2}, "modes_that_carry_the_most_heat": [{"branch": 3, "at": "q = (1/23, 0, 0)", "equivalent_wavevectors": 4, "frequency_cm-1": 34, "speed_km_per_s": 6.5, "lifetime_ps": 74, "percent_of_heat": 1.4}, {"branch": 1, "at": "q = (1/23, 0, 0)", "equivalent_wavevectors": 4, "frequency_cm-1": 21, "speed_km_per_s": 4.1, "lifetime_ps": 150, "percent_of_heat": 1.1}, {"branch": 3, "at": "q = (2/23, 1/23, 1/19)", "equivalent_wavevectors": 16, "frequency_cm-1": 85, "speed_km_per_s": 6.6, "lifetime_ps": 18, "percent_of_heat": 0.9}, {"branch": 1, "at": "q = (0, 0, 1/19)", "equivalent_wavevectors": 2, "frequency_cm-1": 24, "speed_km_per_s": 4.8, "lifetime_ps": 160, "percent_of_heat": 0.8}, {"branch": 3, "at": "q = (1/23, 1/23, 0)", "equivalent_wavevectors": 4, "frequency_cm-1": 45, "speed_km_per_s": 6.1, "lifetime_ps": 51, "percent_of_heat": 0.7}, {"branch": 3, "at": "q = (1/23, 0, 1/19)", "equivalent_wavevectors": 8, "frequency_cm-1": 50, "speed_km_per_s": 6.9, "lifetime_ps": 18, "percent_of_heat": 0.7}, {"branch": 3, "at": "q = (2/23, 1/23, 0)", "equivalent_wavevectors": 8, "frequency_cm-1": 73, "speed_km_per_s": 6.2, "lifetime_ps": 28, "percent_of_heat": 0.6}, {"branch": 1, "at": "q = (1/23, 0, 1/19)", "equivalent_wavevectors": 8, "frequency_cm-1": 23, "speed_km_per_s": 3.5, "lifetime_ps": 63, "percent_of_heat": 0.6}], "heat_capacity_weighted_anharmonic_linewidth_percent_of_frequency": 0.6, "cubic_forces_at_classical_thermal_displacements_percent_of_harmonic": 15, "four_phonon_percent_of_heat_carrying_phonons_scattering": 9, "tunnelling_percent_of_conductivity": 0}, "structure": {"cell": {"a": 2.786, "c": 3.578}, "sites": [["Mn", "1a", 0, 0, 0], ["Al", "1d", 0.5, 0.5, 0.5]], "relaxed_in": "r²SCAN", "starting_structure": "a calculated one from the Materials Project"}, "ground_state": {"method": "r²SCAN", "program": "dft", "energy_above_hull_meV_per_atom": 0, "magnetic_order": "antiferromagnetic"}, "notes_on_the_results": {"notes": ["The conductivity would be 15% higher without four-phonon scattering, and 9% lower in the relaxation-time approximation.", "Our own correction for the longest sound waves, which phono3py's mesh samples poorly, gives 3% of the conductivity.", "A separate calculation of its harmonic spectrum, by frozen waves, found no imaginary mode at its own wavevectors."]}, "run_times": {"this_property": ["Drawing of randomly displaced supercells: 1 s on 4 vCPUs (Intel Xeon).", "r²SCAN single point, 82 runs (spin-polarised): from 15 s (16 atoms, 80 k-points) to 2.9 min (32 atoms, 96 k-points) on 16 vCPUs, summing to 64 min.", "phono3py and FourPhonon, phonon Boltzmann transport with three-phonon scattering and randomly sampled four-phonon processes, after a fit of force constants to given forces (2 atoms, 10,051 three-phonon q-points): 4.1 min on 16 vCPUs (AMD EPYC).", "Together these used 18 vCPU-hours."]}}